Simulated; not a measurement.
{"material": "amorphous Sb₃₆Ge₂₄Te₂₆S₁₄", "nominal_atomic_percent": {"Ge": 24.0, "S": 14.0, "Sb": 36.0, "Te": 26.0}, "how_its_cells_were_made": "A learned potential (a NEP) cooled 6 melts of about 100 atoms (starting temperature 1200 K) at 0.7 K/ps, under 0.3 GPa, and another, PET-MAD, annealed them. VASP, in r²SCAN+rVV10 without spin, then relaxed each glass's atoms and volume at 0 K. The melts were cooled under a load, which was chosen to bring six trial glasses near their measured densities. So fast a quench leaves more disorder than a real glass has, and the composition may really crystallise or unmix.", "cell": "Number 6 of 6. One cell's values scatter about the glass's.", "atoms_in_the_cell": {"Ge": 24, "S": 14, "Sb": 36, "Te": 26}, "structure": {"method": "A learned potential's quench, last relaxed in r²SCAN+rVV10 by our DFT code.", "cubic_cell_side_angstrom": 14.482, "positions_angstrom": {"Ge": [[1.77, 3.28, 3.93], [11.81, 8.74, 7.96], [10.15, 1.34, 1.3], [11.37, 3.14, 11.59], [9.52, 6.67, 2.62], [0.05, 0.53, 6.91], [11.65, 13.08, 8.08], [3.87, 6.03, 5.97], [6.28, 6.45, 3.34], [2.88, 13.3, 9.31], [7.25, 1.56, 6.54], [0.53, 13.22, 8.63], [5.72, 11.97, 13.72], [0.31, 1.62, 12.55], [13.89, 10.0, 8.6], [2.01, 14.06, 2.02], [13.68, 7.68, 14.34], [2.01, 2.09, 7.21], [0.08, 6.37, 4.74], [9.53, 7.66, 4.9], [2.8, 6.89, 2.57], [3.27, 9.31, 8.67], [1.89, 2.25, 9.72], [6.55, 8.96, 10.18]], "S": [[4.71, 7.74, 9.78], [2.21, 4.23, 10.77], [14.34, 1.46, 10.21], [5.83, 0.27, 7.97], [13.09, 0.23, 13.3], [7.82, 5.17, 2.37], [13.32, 3.66, 12.88], [14.1, 13.93, 2.74], [1.05, 5.3, 2.86], [7.83, 1.99, 1.69], [10.21, 13.63, 2.23], [4.3, 5.28, 3.62], [0.93, 11.19, 7.36], [7.38, 11.83, 0.93]], "Sb": [[11.39, 0.42, 11.5], [6.62, 14.11, 2.65], [8.96, 13.25, 8.42], [0.8, 10.54, 2.42], [7.13, 4.82, 10.65], [11.41, 6.39, 13.91], [11.53, 6.57, 6.33], [12.08, 1.18, 7.62], [8.52, 13.74, 5.63], [13.33, 1.75, 2.05], [9.54, 10.17, 7.84], [7.18, 6.71, 5.86], [10.87, 0.76, 5.05], [11.13, 7.7, 10.42], [9.71, 8.45, 0.59], [4.91, 5.7, 12.31], [0.31, 13.07, 5.08], [9.66, 4.67, 7.76], [13.12, 12.09, 10.17], [13.76, 8.14, 2.48], [9.25, 0.35, 13.36], [3.12, 10.53, 0.64], [9.73, 12.32, 0.22], [7.01, 6.82, 13.87], [6.43, 2.06, 10.27], [9.46, 10.39, 4.99], [6.65, 10.15, 3.96], [0.12, 5.4, 11.41], [13.6, 11.66, 0.36], [8.56, 7.7, 8.94], [1.43, 6.27, 13.93], [6.67, 2.14, 13.97], [6.07, 11.53, 9.52], [4.39, 13.04, 7.04], [3.15, 0.57, 5.25], [13.86, 9.77, 12.66]], "Te": [[1.68, 12.8, 13.98], [12.02, 4.46, 9.36], [5.47, 3.94, 8.41], [7.21, 13.03, 11.67], [1.58, 2.17, 1.25], [12.18, 12.03, 5.65], [4.68, 4.05, 0.13], [0.97, 8.05, 9.43], [1.53, 4.65, 6.72], [4.85, 0.04, 0.45], [11.02, 10.09, 12.01], [4.64, 12.11, 3.64], [13.66, 2.95, 4.54], [5.83, 9.13, 6.44], [9.8, 3.47, 5.17], [3.51, 11.17, 10.76], [9.31, 3.99, 13.02], [5.48, 1.84, 4.32], [7.21, 9.4, 12.67], [3.49, 0.67, 11.06], [11.56, 9.87, 2.22], [2.27, 8.11, 5.06], [11.57, 5.17, 2.0], [9.09, 1.67, 9.14], [5.67, 8.23, 1.49], [2.65, 8.66, 12.99]]}}, "density": {"method": "The volume that VASP's r²SCAN+rVV10 gave after the learned potential's quench.", "known_error": "It was about 4% under the measured density in 32 chalcogenide glasses and films.", "g_per_cm3": 5.41}, "thermal_conductivity": {"method": "Calculated by the harmonic theory of Allen and Feldman, in r²SCAN+rVV10 without spin, by our plane-wave PAW DFT code. That relaxed the cell's atoms again at its volume, to 0.003 eV/Å, and found its force constants by perturbation theory, at 300 eV and Γ. They were interpolated to 4×4×4 wavevectors, with the long-ranged forces of the Born charges. A mode's diffusivity sums its couplings to the others by the heat flux, and we gave that sum's delta function a Gaussian's standard deviation of 0.37 meV, which is four spacings of the lower half of the modes. The modes have Bose–Einstein statistics, and the structure is frozen at every temperature. Anharmonicity, the long free paths of sound waves, any electrons' heat and a film's interfaces are left out.", "known_error": "It usually reads low, and it failed its check on changes. For about 35 chalcogenide glasses and films at room temperature, it gave a median of about 0.75 of the measured value, and 0.6 to 1.15 for eight in ten. Most bulk selenides read about 0.7, as did Ge₂Sb₂Te₅, the best-measured film, while one laboratory's films and two Te-rich glasses mostly read high. It followed the changes among bulk Ge–Ga–Se glasses, but among like tellurides it did worse than assuming none. Other temperatures are unchecked, and many such glasses soften or crystallise below 600 K.", "at_300_k_w_per_m_k": 0.146, "along_x_y_and_z_at_300_k_w_per_m_k": [0.162, 0.143, 0.134], "by_temperature_w_per_m_k": {"100 K": 0.136, "150 K": 0.142, "200 K": 0.144, "250 K": 0.146, "300 K": 0.146, "400 K": 0.147, "500 K": 0.147, "600 K": 0.147}}, "dielectric_response": {"method": "Perturbation theory in r²SCAN+rVV10 by our DFT code, on one shifted k-point, with the ions' part from the harmonic modes at Γ. One soft mode can dominate that part in a cell.", "known_error": "These weren't checked against measurements, and defect levels in a quenched cell's gap can inflate them. In 99 chalcogenide cells the electronic constant was a median 6% above that of a method in VASP, and the static one 9%. In this cell, the program warned that the k-points may be too few for this response.", "electronic_dielectric_constant": 18.9, "static_dielectric_constant": 33.0, "mean_born_charges_e": {"Ge": 1.81, "S": -2.59, "Sb": 1.32, "Te": -2.1}}, "run_times": ["r²SCAN+rVV10 relaxation, perturbation theory with a field and Allen–Feldman sums in our DFT code (100 atoms): 1,010 s on 16 vCPUs (AMD EPYC)."]}